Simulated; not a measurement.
{"formula": "TiS2", "space_group": "P-3m1", "property": "vacancy", "of": {"defect": "S vacancy", "charge": 0}, "method": {"name": "r²SCAN+rVV10 supercell, relaxed in a fixed cell", "program": "dft", "known_error": "In 25 pure metals the vacancy's energy was 0.3 eV from the measured one on average and up to 1.1 eV off, and five vacancies other than O's in compounds with a gap were 0.2 to 1.1 eV too low; no alloy or metallic compound was checked, and of magnetic compounds only two oxides, whose O vacancies were 0.3 and 0.9 eV too high."}, "notes": ["It is in a supercell of 72 atoms that repeats every 11.5 Å.", "In the compound the chemical potential of S is at most its element's, and wherever it is lower, the vacancy costs less by as much.", "This functional tends to spread electrons that may really be localised, with a distortion and a deep level, and no starting structure was made to localise one.", "Only the neutral defect was calculated, though in a crystal with a gap a charged one may cost less."], "caution": "Some of these results are doubtful; see the notes after them.", "values": {"formation_energy_with_its_atom_put_in_its_element_eV": 1.82, "the_same_with_no_atom_moved_eV": 3.14, "element_as": "orthorhombic S₈ (space group Fddd)", "change_of_net_moment_muB": null}, "structure": {"cell": {"a": 3.411, "c": 5.74}, "sites": [["Ti", "1a", 0, 0, 0], ["S", "2d", "1/3", "2/3", 0.2448]], "relaxed_in": "r²SCAN+rVV10", "starting_structure": "a measured one from the Crystallography Open Database"}, "ground_state": {"method": "r²SCAN+rVV10", "program": "dft", "energy_above_hull_meV_per_atom": 0, "magnetic_order": "none"}, "notes_on_the_results": {"notes": ["Relaxing moves the nearest atoms: 3 Ti by 0.35 Å outwards on average.", "The crystal's gap in r²SCAN+rVV10 is 0.13 eV, and the vacancy leaves 2.0 electrons in the conduction band or near it. Electrons or holes crowd the band of so small a cell, and an estimate of that, 0.08 eV, has been taken off the energy. Even so, the vacancy's energy can lie 0.5 eV from a lone one's.", "A learned potential (PET-OMat) gave DFT its first guess, and found no other low minimum by pushing the atoms around this vacancy. From the undistorted crystal, DFT reached the same energy.", "The net moment changed by 1.38 μB, which can't be trusted, since so small a cell shares the vacancy's electrons or holes between the two spins.", "The remaining notes are on the crystal's structure and ground state.", "In r²SCAN+rVV10, a gap as narrow as this crystal's is often half the real one, or less."]}, "run_times": {"this_property": ["The learned potential PET-OMat, relaxations of a supercell with a vacancy (71 atoms, 1 defect position): 32 s on 16 vCPUs (Intel Xeon).", "r²SCAN+rVV10 relaxation in a fixed cell, 5 runs (2×2×2 k-mesh): from 1.9 min (72 atoms, 4 steps) to 3.9 min (71 atoms, spin-polarised, 3 steps) on 16 vCPUs (AMD EPYC), summing to 13 min.", "r²SCAN+rVV10 single point, 6 runs (71 atoms, spin-polarised): from 66 s (2×2×2 k-mesh) to 5.2 min (4×4×4 k-mesh) on 16 vCPUs (AMD EPYC), summing to 12 min.", "r²SCAN+rVV10 single point, 2 runs (3 atoms): 3 s (192 k-points) and 4 s (1,536 k-points) on 4 vCPUs (AMD EPYC).", "Together these used 6.8 vCPU-hours.", "Its runs, timed or not, include those on the perfect crystal, but not any shared ones behind its element's energy."]}}